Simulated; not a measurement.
{"formula": "RbAgLaBr5", "space_group": "C2/c", "property": "refractive index and optical absorption", "method": {"name": "r²SCAN+rVV10 by independent particles, moved to HSE06's gap, without excitons, local fields, phonons or spin–orbit coupling", "program": "dft", "known_error": "In our tests on 54 crystals with direct gaps over 1.2 eV, it missed the refractive index measured below the gap by 3% on average, while Abbe numbers were about a quarter too high, and absorption near the edge was often only half the measured."}, "notes": ["r²SCAN+rVV10 misplaces the f levels of La, so the transitions from or to them are unreliable.", "The onsets rest on HSE06's gap, which is too narrow in such halides, and leave out excitons, which lower a real edge and so take back part of that error. In our tests on five, that gap lay from 1.5 eV under the measured edge of absorption to 0.3 above it.", "The remaining notes are on the crystal's structure and ground state.", "r²SCAN+rVV10 puts Cu's and Ag's filled d levels too high, so such a compound's gap is typically 1 to 2 eV too narrow, and can close."], "caution": "Some of these results are doubtful; see the notes after them.", "structure": {"cell": {"a": 9.168, "b": 12.812, "c": 10.489, "beta": 108.32}, "sites": [["Rb", "4e", 0, 0.3713, 0.25], ["Ag", "4e", 0, 0.6729, 0.25], ["La", "4a", 0, 0, 0], ["Br", "4e", 0, 0.1037, 0.25], ["Br", "8f", 0.132, 0.1984, 0.6169], ["Br", "8f", 0.1835, 0.4284, 0.9659]], "relaxed_in": "r²SCAN+rVV10", "starting_structure": "a calculated one from the Alexandria database"}, "values": {"refractive_index_at_long_wavelengths": 1.81, "electronic_permittivity": 3.29, "refractive_index_at_589_nm": 1.86, "refractive_index_at_589_nm_by_polarisation": {"at 30° from c": 1.84, "at 48° from a": 1.87, "along b": 1.88}, "birefringence_at_long_wavelengths": 0.033, "birefringence_at_589_nm": 0.039, "abbe_number": 25, "onset_of_direct_absorption_at_1_per_μm_eV": 4.45, "onset_above_band_gap_eV": 0.06, "onset_of_direct_absorption_at_10_per_μm_eV": 4.68, "direct_absorption_at_589_nm_per_μm": 0, "efficiency_of_an_ideal_solar_cell_0.5_μm_thick_by_direct_absorption_percent": 0.0}, "ground_state": {"method": "r²SCAN+rVV10", "program": "dft", "energy_above_hull_meV_per_atom": 94, "magnetic_order": "none"}, "notes_on_the_results": {"notes": ["Every transition is moved up by 0.78 eV, which makes the least direct gap 4.40 eV, as in HSE06. That is also its band gap.", "The transition across r²SCAN+rVV10's least direct gap, at Γ, is weak: its Kane energy 2|p|²/m is 0.60 eV, as a mean over polarisations. That is summed over the 4 transitions within about 0.03 eV of the lowest. The first transition at that point whose mean Kane energy is 1 eV or more lies 0.18 eV higher.", "Some polarisation reaches 1 per μm at 4.40 eV, and at 4.53 eV all of them do, a spread of 0.12 eV. The first polarisation lies at 9° from a and the last nearly perpendicular to the ab plane, 89° apart.", "Up to 11 eV, the mean ε₂, smoothed by 0.1 eV, has peaks of 3.0 at 6.4 eV and 3.8 at 8.5 eV.", "Spin–orbit coupling, which is left out, narrows the least direct gap by 0.06 eV, and may move the onsets by as much."]}, "run_times": {"this_property": ["HSE06 single point with band energies (16 atoms, 12 k-points, bands at 5 k-points): 34 s on 16 vCPUs (Intel Xeon).", "r²SCAN+rVV10 single point with independent-particle optics (16 atoms, 30 k-points, 197 bands, k·p interpolation between the k-points): 2.6 min on 4 vCPUs (Intel Xeon).", "r²SCAN+rVV10 single point with independent-particle optics (16 atoms, 30 k-points, 1 k-point for the optics, 70 empty bands): 61 s on 4 vCPUs (Intel Xeon).", "Together these used 24 vCPU-minutes."]}}